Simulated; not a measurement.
{"formula": "Cs3PaSe8", "space_group": "I-42m", "property": "refractive index and optical absorption", "method": {"name": "r²SCAN+rVV10 by independent particles, moved to HSE06's gap, without excitons, local fields, phonons or spin–orbit coupling", "program": "dft", "known_error": "In our tests on 54 crystals with direct gaps over 1.2 eV, it missed the refractive index measured below the gap by 3% on average, while Abbe numbers were about a quarter too high, and absorption near the edge was often only half the measured."}, "notes": ["The onsets share the error of HSE06's gap. In our three tests on gaps that end in an empty f level, HSE06 without spin–orbit coupling lay 0 to 1.1 eV above the measured optical gap.", "Coordinates of k are in the reciprocal axes of the conventional cell.", "The remaining notes are on the crystal's structure and ground state.", "Few compounds of Pa have been made, so a missing competing phase is likelier than usual.", "The gap in r²SCAN+rVV10 is typically 20 to 30% too narrow, by our tests.", "With spin–orbit coupling a gap in r²SCAN+rVV10 is usually too narrow, so it needn't be nearer the real one than the gap without."], "caution": "Some of these results are doubtful; see the notes after them.", "values": {"refractive_index_at_long_wavelengths": 2.28, "electronic_permittivity": 5.22, "refractive_index_at_589_nm": 2.55, "refractive_index_at_589_nm_by_polarisation": {"across c": 2.45, "along c": 2.75}, "birefringence_at_long_wavelengths": 0.267, "birefringence_at_589_nm": 0.296, "abbe_number": null, "onset_of_direct_absorption_at_1_per_μm_eV": 2.35, "onset_above_band_gap_eV": 0.04, "onset_of_direct_absorption_at_10_per_μm_eV": 2.47, "direct_absorption_at_589_nm_per_μm": 0, "efficiency_of_an_ideal_solar_cell_0.5_μm_thick_by_direct_absorption_percent": 15.1}, "structure": {"cell": {"a": 9.179, "c": 10.12}, "sites": [["Cs", "2a", 0, 0, 0], ["Cs", "4d", 0, 0.5, 0.25], ["Pa", "2b", 0, 0, 0.5], ["Se", "8i", 0.1391, 0.1391, 0.2864], ["Se", "8i", 0.2211, 0.2211, 0.4958]], "relaxed_in": "r²SCAN+rVV10", "starting_structure": "a calculated one from the Alexandria database"}, "ground_state": {"method": "r²SCAN+rVV10", "program": "dft", "energy_above_hull_meV_per_atom": 0, "magnetic_order": "none"}, "notes_on_the_results": {"notes": ["Every transition is moved up by 0.73 eV, which makes the least direct gap 2.33 eV, as in HSE06. The band gap in HSE06 is 2.31 eV, and without phonons nothing is absorbed between the two.", "The transition across r²SCAN+rVV10's least direct gap, at the zone-boundary point k = (0.5, 0.5, 0), is weak: its Kane energy 2|p|²/m is 0.13 eV, as a mean over polarisations (0.20 across c and 0.00 along c). That is summed over the 2 transitions within about 0.03 eV of the lowest. The first transition at that point whose mean Kane energy is 1 eV or more lies 2.33 eV higher.", "The polarisations' onsets lie close together: their spread, from where one reaches 1 per μm to where all do, is 0.04 eV.", "Up to 9 eV, the mean ε₂, smoothed by 0.1 eV, has 6 peaks, of which the lowest in energy and the most prominent are 2.6 at 2.6 eV, 5.0 at 3.5 eV, 5.8 at 4.6 eV and 7.4 at 6.8 eV.", "The mean index rises by 0.2346 from 656 to 486 nm, for an Abbe number of 6.6, which doesn't count, since the crystal absorbs at or near those wavelengths.", "Sunlight (AM1.5G) offers 8.8 mA/cm² above the band gap of 2.31 eV, of which a film 500 nm thick on a mirror, with no reflection at its front, absorbs 8.2. With only the radiative loss of a perfect absorber with that gap, a film's efficiency would be 15.1%.", "Local fields, which are strong in a molecule or a molecular ion, would lower the index most along its bonds, and can halve the birefringence. If p, d or f levels of Pa form a band edge, spin–orbit coupling mixes them, which can brighten a weak or forbidden transition, though not one that parity forbids. r²SCAN+rVV10 misplaces the f levels of Pa, so the transitions from or to them are unreliable.", "Spin–orbit coupling, which is left out, narrows the least direct gap by 0.15 eV, and may move the onsets by as much."]}, "run_times": {"this_property": ["HSE06 single point with band energies (12 atoms, 3×3×3 k-mesh, bands at 4 k-points): 2.1 min on 16 vCPUs (Intel Xeon).", "r²SCAN+rVV10 single point with independent-particle optics (12 atoms, 45 k-points, 169 bands, k·p interpolation between the k-points): 1.9 min on 4 vCPUs (Intel Xeon).", "r²SCAN+rVV10 single point with independent-particle optics (12 atoms, 45 k-points, 1 k-point for the optics, 37 empty bands): 86 s on 4 vCPUs (Intel Xeon).", "Together these used 46 vCPU-minutes."]}}